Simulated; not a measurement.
{"formula": "Ba2LuInSe5", "space_group": "Cmc2_1", "property": "lattice thermal conductivity", "of": {"temperature_K": 300}, "method": {"name": "the phonons' Boltzmann equation with three-phonon, four-phonon and isotope scattering, and wave-like tunnelling between branches, on forces from r²SCAN+rVV10", "program": "The DFT code, phono3py 4.13 and FourPhonon 1.3, with our own scripts for the force constants", "known_error": "In our test of r²SCAN near 300 K on 44 crystals that are bonded in three dimensions, it lay typically 13% above single crystals' measured values and 50% above polycrystals', and one in ten was off by a factor of 2."}, "notes": ["The crystal is taken as perfectly ordered, and any mixing of its elements on one kind of site, as in a solid solution, would usually lower the conductivity, and greatly if their masses differ widely.", "The conductivity is a mean over directions, for the perfect lattice as it is at 0 K, whether or not that survives to this temperature.", "The force constants were fitted to the forces in 78 randomly displaced supercells, with Born charges found by perturbation theory with r²SCAN.", "The strongest bonds set the cubic forces' share, which says little of a loosely held atom.", "The carriers' medians are weighted by the heat that each mode carries, and that of the free path needn't be the product of the other two. These medians follow whichever modes still carry the heat, so more scattering can raise them.", "The carriers' speed along a direction is only its part that way, and the figures that name no direction are of the mean.", "Branches are counted from the lowest at each wavevector.", "The phonons' mesh has 390 wavevectors, and a listed mode's share of the heat is that of all its equivalent wavevectors together. The modes nearest Γ also stand for the longer waves that the mesh misses, so their shares, and those of the lowest frequencies, depend on the mesh.", "Tunnelling between branches is in the conductivity, and is left out of the shares of the heat and of the medians.", "An element's sites are numbered in the order in which the structure lists them.", "Wavevectors q are in the reciprocal axes of the conventional cell.", "The remaining notes are on the crystal's structure and ground state.", "The gap in r²SCAN+rVV10 is typically 20 to 30% too narrow, by our tests."], "values": {"conductivity_W_per_m_K": 1.7, "conductivity_by_axis_W_per_m_K": {"a": 3.0, "b": 0.93, "c": 1.3}, "isotopically_pure_conductivity_W_per_m_K": 1.8, "conductivity_in_100_nm_grains_W_per_m_K": 1.3, "conductivity_by_axis_within_one_100_nm_grain_W_per_m_K": {"a": 2.3, "b": 0.65, "c": 0.93}, "frequency_below_which_heat_is_carried_in_100_nm_grains_cm-1": {"50%": 43, "90%": 106}, "percent_of_heat_by_the_lowest_three_branches_in_100_nm_grains": 49, "lattice_thermal_diffusivity_mm2_per_s": 1.3, "isochoric_heat_capacity_MJ_per_m3_K": 1.37, "heat_carriers": {"median_free_path_nm": 23, "median_speed_km_per_s": 1.6, "median_lifetime_ps": 14, "percent_of_heat_capacity_that_carries_half_the_heat": 1.4}, "heat_carriers_along_the_best_direction": {"median_speed_km_per_s": 1.3, "median_lifetime_ps": 11, "percent_of_heat_capacity_that_carries_half_the_heat": 1.7}, "heat_carriers_along_the_worst_direction": {"median_speed_km_per_s": 1.3, "median_lifetime_ps": 22, "percent_of_heat_capacity_that_carries_half_the_heat": 0.22}, "frequency_below_which_heat_is_carried_cm-1": {"50%": 34, "90%": 89}, "percent_of_heat_by_frequency_cm-1": {"0 to 20": 23, "20 to 40": 33, "40 to 60": 21, "60 to 80": 10, "80 to 100": 5, "100 to 120": 2, "120 to 140": 1, "over 140": 5}, "percent_of_heat_by_branch": {"1": 23, "2": 18, "3": 20, "4": 6, "5": 4, "6": 3, "7 to 54": 27}, "modes_that_carry_the_most_heat": [{"branch": 3, "at": "q = (1/13, 0, 0)", "equivalent_wavevectors": 2, "frequency_cm-1": 23, "speed_km_per_s": 3.7, "lifetime_ps": 43, "percent_of_heat": 3.1}, {"branch": 3, "at": "q = (0, 0, 1/5)", "equivalent_wavevectors": 2, "frequency_cm-1": 16, "speed_km_per_s": 3.1, "lifetime_ps": 75, "percent_of_heat": 2.9}, {"branch": 1, "at": "q = (1/13, 0, 1/5)", "equivalent_wavevectors": 4, "frequency_cm-1": 15, "speed_km_per_s": 1.9, "lifetime_ps": 95, "percent_of_heat": 2.7}, {"branch": 3, "at": "q = (1/13, 1/3, 0)", "equivalent_wavevectors": 4, "frequency_cm-1": 29, "speed_km_per_s": 3.3, "lifetime_ps": 22, "percent_of_heat": 2.0}, {"branch": 3, "at": "q = (0, 1/3, 1/5)", "equivalent_wavevectors": 4, "frequency_cm-1": 25, "speed_km_per_s": 2.9, "lifetime_ps": 26, "percent_of_heat": 1.8}, {"branch": 2, "at": "q = (1/13, 1/3, 1/5)", "equivalent_wavevectors": 8, "frequency_cm-1": 19, "speed_km_per_s": 1.9, "lifetime_ps": 34, "percent_of_heat": 1.7}, {"branch": 3, "at": "q = (1/13, 0, 1/5)", "equivalent_wavevectors": 4, "frequency_cm-1": 30, "speed_km_per_s": 3.6, "lifetime_ps": 15, "percent_of_heat": 1.6}, {"branch": 1, "at": "q = (0, 0, 1/5)", "equivalent_wavevectors": 2, "frequency_cm-1": 9, "speed_km_per_s": 1.9, "lifetime_ps": 120, "percent_of_heat": 1.6}], "heat_capacity_weighted_anharmonic_linewidth_percent_of_frequency": 1.4, "cubic_forces_at_classical_thermal_displacements_percent_of_harmonic": 21, "four_phonon_percent_of_heat_carrying_phonons_scattering": 7, "tunnelling_percent_of_conductivity": 7}, "structure": {"cell": {"a": 4.232, "b": 18.725, "c": 13.304}, "sites": [["Ba", "4a", 0, 0.1179, 0], ["Ba", "4a", 0, 0.1337, 0.3692], ["Lu", "4a", 0, 0.211, 0.664], ["In", "4a", 0, 0.4477, 0.2447], ["Se", "4a", 0, 0.052, 0.6304], ["Se", "4a", 0, 0.291, 0.0274], ["Se", "4a", 0, 0.3116, 0.31], ["Se", "4a", 0, 0.3547, 0.6816], ["Se", "4a", 0, 0.4949, 0.9159]], "relaxed_in": "r²SCAN+rVV10", "starting_structure": "a calculated one from the Open Quantum Materials Database"}, "ground_state": {"method": "r²SCAN+rVV10", "program": "dft", "energy_above_hull_meV_per_atom": 0, "magnetic_order": "none"}, "notes_on_the_results": {"notes": ["The conductivity would be 8% higher without four-phonon scattering, and 2% lower in the relaxation-time approximation.", "Our own correction for the longest sound waves, which phono3py's mesh samples poorly, gives 11% of the conductivity.", "The grains' walls are taken to scatter every phonon. The conductivity in grains includes 0.12 W/(m K) of tunnelling, which was calculated again with the walls' scattering added to the modes' widths. The values by axis within one grain include tunnelling.", "Tunnelling isn't calculated again for the mean values without four-phonon scattering and with one isotope of each element, but is held at 0.12 W/(m K).", "By the fitted force constants, the lowest optical mode at Γ is 37 cm⁻¹, with 45% of its kinetic energy on Se (18% on Se1 and 10% on Se4), 26% on Lu, 18% on Ba and 12% on In; and the lowest mode of the waves that double the cell, at q = (0, 0, 1/2), is 23 cm⁻¹, moving the atoms mostly along b, with 40% of its kinetic energy on Se, 29% on Ba (15% on Ba2 and 13% on Ba1), 19% on Lu and 12% on In. Under 40 cm⁻¹ the fit can be off by tens of cm⁻¹, and can hide a weak instability. A mode can be low because its atoms are heavy, so these shares needn't show which atom is held most loosely.", "A separate calculation of its harmonic spectrum, by frozen waves, found no imaginary mode at its own wavevectors."]}, "run_times": {"this_property": ["Drawing of randomly displaced supercells: 2 s on 4 vCPUs (AMD EPYC).", "r²SCAN+rVV10 single point, 82 runs: from 13 s (90 atoms, 2 k-points) to 2.1 min (90 atoms, 2×2×2 k-mesh) on 16 vCPUs, summing to 59 min.", "r²SCAN DFPT permittivity and Born charges with their ground state (18 atoms, 40 k-points, further k-points of its own for the field's response): 2.2 min on 16 vCPUs (Intel Xeon).", "phono3py and FourPhonon, phonon Boltzmann transport with three-phonon scattering and randomly sampled four-phonon processes, after a fit of force constants to given forces (18 atoms, 390 three-phonon q-points): 4.2 min on 16 vCPUs (AMD EPYC).", "Together these used 17 vCPU-hours."]}}